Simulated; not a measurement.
{"formula": "Pd3Sn", "space_group": "Pm-3m", "property": "relaxed structure and ground state", "method": {"name": "revPBE+D3", "program": "dft", "in_general": "The crystal is relaxed with density functional theory in a plane-wave PAW code, using revPBE+D3, with spin. That is revPBE, a GGA functional, with the D3(BJ) correction for dispersion forces. DFT starts from a learned potential's guess (PET-MAD or PET-OMat) where that lies near the starting structure, and from the starting structure too where the guess goes far. A few collinear magnetic orders are tried wherever a moment survives, and the relaxation keeps the starting symmetry unless such an order lowers it. All this is at 0 K, for perfectly ordered crystals, without zero-point energy, spin–orbit coupling or a Hubbard U."}, "values": {"volume_Å3_per_atom": 15.53, "density_g_per_cm3": 11.71, "formation_energy_eV_per_atom": -0.569, "band_gap_eV": 0.0, "magnetic_order": "none"}, "structure": {"cell": {"a": 3.961}, "sites": [["Pd", "3c", 0, 0.5, 0.5], ["Sn", "1a", 0, 0, 0]], "relaxed_in": "revPBE+D3", "starting_structure": "a measured one from the Crystallography Open Database", "before_relaxation": {"space_group": "Pm-3m", "cell": {"a": 3.967}, "sites": [["Pd", "3c", 0, 0.5, 0.5], ["Sn", "1a", 0, 0, 0]]}}, "measured": ["Measured at an unlisted temperature: a = 3.967 Å (Shelton et al., The Canadian Mineralogist 19, 599, 1981; COD 9004160). The relaxed volume is 0.5% smaller."], "notes_on_the_results": {"notes": ["Relaxed Pd₃Sn: space group Pm-3m, 4 atoms in the primitive cell, 15.53 Å³ per atom, 11.71 g/cm³", "Neighbours: Pd has 8 Pd at 2.80 Å and 4 Sn at 2.80 Å [cuboctahedron]. Sn has 12 Pd at 2.80 Å [cuboctahedron]. The shortest Sn–Sn distance is 3.96 Å.", "Formation energy: −0.569 eV per atom, from fcc Pd (space group Fm-3m) and white Sn (space group I4_1/amd; revPBE+D3 puts this form 96 meV per atom lower than grey Sn).", "Magnetism: no moments. No lower state came from starting with parallel spins.", "Band gap (revPBE+D3): none, as the valence and conduction bands overlap, by at least 0.56 eV. The density of states at the Fermi level, averaged over about 0.1 eV, is 0.22 per eV per atom."]}, "run_times": {"this_calculation": ["revPBE+D3 single point, 4 runs (4 atoms): from 4 s (128 k-points, spin-polarised) to 5 s (500 k-points, spin-polarised, light settings) on 4 vCPUs (Intel Xeon), summing to 17 s.", "revPBE+D3 relaxation, 2 runs (4 atoms): 4 s (9×9×9 k-mesh, 5 steps) and 11 s (3,456 k-points, 4 steps) on 4 vCPUs (Intel Xeon).", "revPBE+D3 single point with band energies, 4 runs (4 atoms, 686 k-points): from 4 s (bands at 14 k-points) to 10 s (bands at 140 k-points) on 4 vCPUs, summing to 28 s.", "s-dftd3, D3 dispersion energies at several volumes (4 atoms): 1 s on 4 vCPUs (AMD EPYC).", "Together these used 4.1 vCPU-minutes."]}}